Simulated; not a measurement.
{"formula": "SmAlO3", "space_group": "Pnma", "property": "the elastic constants, and the bulk, shear and Young's moduli", "method": {"name": "small strains, starting from the crystal as relaxed in r²SCAN+D4", "program": "our DFT code", "run_in": "r²SCAN+D4", "as_run": ["Our DFT code strained the relaxed crystal, in r²SCAN+D4."], "in_general": "The cell is strained slightly along each independent direction, its atoms are relaxed, and the elastic constants are read from the stresses, in the ground state's own method and magnetic order. The moduli are Hill's means for a dense polycrystal at 0 K. They say how a perfect crystal gives at first, and nothing of when it yields or breaks. Our DFT code, VASP or ABINIT gives the forces and stresses, and our own scripts fit the constants to them. Outside our DFT code they also relax the atoms, and they correct VASP's stress for its cutoff.", "caveats": ["Our PAW files hold the 4f electrons of Sm in the core, as those of a trivalent ion, so its 4f moments and levels are left out unless a method treats that shell by name."]}, "notes": ["Our DFT code strained the relaxed crystal, in r²SCAN+D4."], "structure": {"cell": {"a": 5.276, "b": 7.451, "c": 5.274}, "sites": [["Sm", "4c", 0.0283, 0.25, 0.493], ["Al", "4a", 0, 0, 0], ["O", "4c", 0.4901, 0.25, 0.5677], ["O", "8d", 0.2236, 0.5362, 0.7243]], "relaxed_in": "r²SCAN+D4", "starting_structure": "a measured one from the Crystallography Open Database"}, "values": {"bulk_modulus_in_GPa": 203, "shear_modulus_in_GPa": 127, "Young's_modulus_in_GPa": 315}, "notes_on_the_results": {"notes": ["Elastic constants in GPa (atoms relaxed under strains of about 1%, x along a and y in the plane of a and b): C₁₁ = 322, C₁₂ = 109, C₁₃ = 117, C₂₂ = 344, C₂₃ = 156, C₃₃ = 415, C₄₄ = 153, C₅₅ = 105, C₆₆ = 151.", "A polycrystal, by Hill's mean: bulk modulus 203 GPa, shear modulus 127 GPa, Young's modulus 315 GPa, Poisson's ratio 0.24.", "A scan of these strained cells with the program dftd4 found no sharp step in D4."]}, "run_times": {"this_calculation": ["Our DFT code, r²SCAN+D4 relaxation in a fixed cell for the elastic constants, 7 runs (20 atoms, 96 k-points): from 6 s (1 step) to 52 s (6 steps) on 16 vCPUs, summing to 2.9 min.", "dftd4, D4 dispersion coefficients under strain (20 atoms): 1 s on 4 vCPUs (Intel Xeon).", "Together these used 46 vCPU-minutes."]}}